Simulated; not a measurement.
{"formula": "LuV2O6", "space_group": "P-1", "property": "Raman spectrum", "method": {"name": "harmonic modes at Γ, from force constants by displacements in r²SCAN+U, and Raman tensors by perturbation theory in PBEsol, with Placzek's formula for a powder's areas at 532 nm and 300 K, off resonance", "program": "The DFT code, with our own scripts for the modes, their symmetries and their areas", "known_error": "In our tests on 11 magnets with a gap, ten of them with a U, half of 62 measured Raman lines were met within 1.2%, and nine in ten within 3.8%."}, "notes": ["Strongest means of largest area. Widths aren't calculated, and a narrow line may stand taller.", "At third order the DFT code takes a magnet only in a GGA without a U, whose gap is usually far too narrow, and the response may then be several times too large. So the lines' areas, the permittivity and any longitudinal frequency are unsettled, and nothing that rests on them counts as a value.", "Only a few kinds of bond are examined in naming a mode's motion, so it may also stretch others.", "Scattering by magnons is left out.", "The remaining notes are on the crystal's structure and ground state.", "r²SCAN+U can choose the wrong magnetic order, or give one to a crystal that really has none.", "A U can give moments to a compound with one d electron that really has none, as it does the metal SrVO₃, and VO₂, whose ions really pair.", "With a U, an order of the d orbitals can distort a crystal far more than it really does."], "caution": "Some of these results are doubtful; see the notes after them.", "structure": {"cell": {"a": 5.083, "b": 6.584, "c": 7.247, "alpha": 74.67, "beta": 69.52, "gamma": 69.78}, "sites": [["Lu", "2i", 0.0266, 0.0337, 0.2197], ["V", "2i", 0.2476, 0.3572, 0.3547], ["V", "2i", 0.2823, 0.3794, 0.8333], ["O", "2i", 0.1415, 0.3836, 0.1238], ["O", "2i", 0.1774, 0.4487, 0.5865], ["O", "2i", 0.188, 0.1199, 0.8971], ["O", "2i", 0.1988, 0.1053, 0.4491], ["O", "2i", 0.3478, 0.7061, 0.2243], ["O", "2i", 0.381, 0.6923, 0.7439]], "relaxed_in": "r²SCAN+U (U = 1 eV on V)", "starting_structure": "a calculated one from the Alexandria database"}, "values": {"lines_allowed_by_symmetry": 27, "strongest_line_cm-1": null, "strongest_line_percent_of_area": null, "strongest_line_efficiency_1e-9_per_cm_per_sr": null, "total_efficiency_1e-9_per_cm_per_sr": null, "lines": [{"frequency_cm-1": 80, "symmetry": "Ag", "area_percent_of_strongest": null, "kinetic_energy_and_motion": "Lu 79%"}, {"frequency_cm-1": 97, "symmetry": "Ag", "area_percent_of_strongest": null, "kinetic_energy_and_motion": "Lu 94%"}, {"frequency_cm-1": 132, "symmetry": "Ag", "area_percent_of_strongest": null, "kinetic_energy_and_motion": "Lu 78%"}, {"frequency_cm-1": 172, "symmetry": "Ag", "area_percent_of_strongest": null, "kinetic_energy_and_motion": "O 76%, V 17%"}, {"frequency_cm-1": 181, "symmetry": "Ag", "area_percent_of_strongest": null, "kinetic_energy_and_motion": "O 70%, V 28%"}, {"frequency_cm-1": 197, "symmetry": "Ag", "area_percent_of_strongest": null, "kinetic_energy_and_motion": "V 48%, O 48%"}, {"frequency_cm-1": 216, "symmetry": "Ag", "area_percent_of_strongest": null, "kinetic_energy_and_motion": "V 56%, O 42%"}, {"frequency_cm-1": 230, "symmetry": "Ag", "area_percent_of_strongest": null, "kinetic_energy_and_motion": "O 55%, V 39%"}, {"frequency_cm-1": 240, "symmetry": "Ag", "area_percent_of_strongest": null, "kinetic_energy_and_motion": "O 59%, V 37%"}, {"frequency_cm-1": 245, "symmetry": "Ag", "area_percent_of_strongest": null, "kinetic_energy_and_motion": "O 56%, V 42%"}, {"frequency_cm-1": 269, "symmetry": "Ag", "area_percent_of_strongest": null, "kinetic_energy_and_motion": "O 82%"}, {"frequency_cm-1": 271, "symmetry": "Ag", "area_percent_of_strongest": null, "kinetic_energy_and_motion": "O 64%, V 26%"}, {"frequency_cm-1": 315, "symmetry": "Ag", "area_percent_of_strongest": null, "kinetic_energy_and_motion": "O 84%, V 15%"}, {"frequency_cm-1": 351, "symmetry": "Ag", "area_percent_of_strongest": null, "kinetic_energy_and_motion": "O 69%, V 30%"}, {"frequency_cm-1": 376, "symmetry": "Ag", "area_percent_of_strongest": null, "kinetic_energy_and_motion": "O 76%, V 22%"}, {"frequency_cm-1": 409, "symmetry": "Ag", "area_percent_of_strongest": null, "kinetic_energy_and_motion": "O 84%, V 16%"}, {"frequency_cm-1": 414, "symmetry": "Ag", "area_percent_of_strongest": null, "kinetic_energy_and_motion": "O 78%, V 21%"}, {"frequency_cm-1": 444, "symmetry": "Ag", "area_percent_of_strongest": null, "kinetic_energy_and_motion": "O 70%, V 29%"}, {"frequency_cm-1": 479, "symmetry": "Ag", "area_percent_of_strongest": null, "kinetic_energy_and_motion": "O 94%"}, {"frequency_cm-1": 489, "symmetry": "Ag", "area_percent_of_strongest": null, "kinetic_energy_and_motion": "O 66%, V 33%"}, {"frequency_cm-1": 504, "symmetry": "Ag", "area_percent_of_strongest": null, "kinetic_energy_and_motion": "O 85%"}, {"frequency_cm-1": 655, "symmetry": "Ag", "area_percent_of_strongest": null, "kinetic_energy_and_motion": "O 91%; stretches V–O"}, {"frequency_cm-1": 684, "symmetry": "Ag", "area_percent_of_strongest": null, "kinetic_energy_and_motion": "O 87%; stretches V–O"}, {"frequency_cm-1": 720, "symmetry": "Ag", "area_percent_of_strongest": null, "kinetic_energy_and_motion": "O 88%; stretches V–O"}, {"frequency_cm-1": 796, "symmetry": "Ag", "area_percent_of_strongest": null, "kinetic_energy_and_motion": "O 78%, V 22%; stretches V–O"}, {"frequency_cm-1": 836, "symmetry": "Ag", "area_percent_of_strongest": null, "kinetic_energy_and_motion": "O 86%; stretches V–O"}, {"frequency_cm-1": 880, "symmetry": "Ag", "area_percent_of_strongest": null, "kinetic_energy_and_motion": "O 86%; stretches V–O"}], "optical_modes_by_where_symmetry_allows_them": {"Raman": "27Ag", "infrared": "24Au"}, "mean_electronic_permittivity_in_PBEsol": null}, "ground_state": {"method": "r²SCAN+U", "program": "dft", "energy_above_hull_meV_per_atom": 65, "magnetic_order": "antiferromagnetic", "kind_of_order_is_decided_in_this_method": false}, "notes_on_the_results": {"notes": ["Those differ slightly, which adds to the error of any difference between the runs, and can by itself fail a check.", "By the unsettled areas, the line of largest area, at 836 cm⁻¹ and of symmetry Ag, has an efficiency of 403676 × 10⁻⁹ per cm and steradian, and 18% of the area of all the lines. Together, they have 2185804 × 10⁻⁹ per cm and steradian.", "The line at 132 cm⁻¹ is 80% as strong as the strongest, so a small error could make them change places.", "In the vibration at 836 cm⁻¹, with the largest move of an atom taken as 0.1 Å, the first-order changes of length include −0.04 to +0.12 Å for V–O (1.69 to 1.98 Å long, and changing most at 1.69) and −0.07 to +0.02 Å for Lu–O (2.18 to 2.44 Å long, and changing most at 2.21).", "For the three strongest lines by the unsettled areas, the sites with at least 15% of the kinetic energy are: O5 (57%) in the Ag line at 836 cm⁻¹; Lu (78%) in the Ag line at 132 cm⁻¹; O2 (76%) in the Ag line at 720 cm⁻¹. An element's sites are numbered in the structure's order.", "With a least direct gap of only 0.38 eV in PBEsol, the Raman strengths are rough, and in our test a gap of 1.2 eV gave ZnO the wrong strongest line. They grow fast as a gap narrows, so any error in the gap shows in them, and a laser of 2.33 eV that is near the real gap, or above it, gives other strengths, by resonance.", "A separate calculation of its harmonic spectrum, by frozen waves, found no imaginary mode at its own wavevectors.", "The remaining notes are on the crystal's structure and ground state.", "The crystal's relaxation began in space group C2/m with 9 atoms in the primitive cell, and didn't keep that symmetry.", "Against the structure on which the magnetic orders were first compared, the lowest one's relaxation strains the crystal by up to 1.5% and shifts atoms by up to 0.30 Å."]}, "run_times": {"this_property": ["r²SCAN+U finite-difference Γ-point phonons with their ground state (36 atoms, 60 k-points, spin-polarised): 2.8 h on 16 vCPUs (AMD EPYC).", "PBEsol single point (36 atoms, 24 k-points, spin-polarised): 20 s on 16 vCPUs (AMD EPYC).", "PBEsol DFPT Raman tensors and χ⁽²⁾ with their ground state (36 atoms, 45 k-points, 360-point k-mesh for the field's response in a reduced basis, spin-polarised): 10 h on 32 vCPUs (Intel Xeon).", "PBEsol single point, 2 runs (36 atoms, spin-polarised): 23 s (24 k-points) and 74 s (96 k-points) on 16 vCPUs (AMD EPYC).", "PBEsol single point with band energies, 2 runs (36 atoms, 96 k-points, spin-polarised): 88 s (bands at 83 k-points) and 3.1 min (bands at 188 k-points) on 16 vCPUs (AMD EPYC).", "Together these used 374 vCPU-hours."]}}